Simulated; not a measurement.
{"formula": "NaSn2VCl8", "space_group": "P2/m", "property": "orbital make-up of the electronic states", "method": {"name": "r²SCAN+U+rVV10 (U = 1 eV on V), with Löwdin's projections of the states", "program": "our DFT code", "known_error": "In our tests on eleven compounds of Cr to Ni, VASP's U, which acts on other orbitals than our DFT code's, gave the d states 1 to 9 points more of the valence edge, in one made the lowest empty state another band's, and moved the d states' centre up by up to 0.4 eV and the anion's p down by up to 0.6 in the five where those were compared, while another choice of orbitals often changes a share by 10 to 60% of itself."}, "notes": ["Our DFT code projects the states on free atoms' orbitals, made orthogonal by Löwdin's method, and our own script averages over energy, so counts and shares are approximate.", "A shell's centre is the mean energy of the middle 80% of its filled states, over all its element's atoms, and its marks are the means around their 10% and 90% points. Its count includes its share of the bonds, so a formally empty shell has one too.", "Energies are from the valence-band top, and states are counted down to −17 eV. A shell may have gaps between its marks, so its centre is a mean and needn't be a level. Weight in a distant band can pull a mark far out, and the centre too.", "The U lowers the filled states of the shell that it acts on and raises the empty ones, so these figures depend on its size.", "The shares of the highest filled and the lowest empty state are means over any states that are degenerate with them. Those within 0.3 eV can differ, since a flatter band nearby can outweigh that state.", "The rest of the states lies in shells that aren't named, such as most elements' outer s, or in no orbital, as between the atoms. Most metals' empty p shells aren't projected on, so their neighbours' counts and shares take in part of that weight.", "These states are calculated without spin–orbit coupling, which would split Sn 5p.", "The remaining notes are on the crystal's structure and ground state.", "In our tests on five chlorides and bromides, the gap in r²SCAN with a U was up to 1.5 eV too narrow.", "r²SCAN+U+rVV10 can choose the wrong magnetic order, or give one to a crystal that really has none."], "caution": "The crystal's structure or ground state is in some doubt; see the notes after the results.", "values": {"filled_shells": {"Sn 5s": {"electrons_per_atom": 1.9, "centre_eV": -4.75, "lower_mark_eV": -7.9, "upper_mark_eV": -0.4}, "Sn 5p": {"electrons_per_atom": 1.3, "centre_eV": null, "lower_mark_eV": null, "upper_mark_eV": -2.0}, "V 3d": {"electrons_per_atom": 3.4, "centre_eV": -2.2, "lower_mark_eV": -5.2, "upper_mark_eV": -0.4}, "Cl 3p": {"electrons_per_atom": 5.5, "centre_eV": -2.78, "lower_mark_eV": -4.4, "upper_mark_eV": -1.3}}, "shares_within_0.3_eV_of_the_valence_band_top_percent": {"Cl 3p": 52, "Sn 5s": 24, "V 3d": 20, "Sn 5p": 1, "the rest": 1}, "shares_within_0.3_eV_of_the_conduction_band_bottom_percent": {"V 3d": 83, "Cl 3p": 14, "Sn 5p": 1, "the rest": 1}, "shares_of_the_highest_filled_state_percent": {"Cl 3p": 64, "Sn 5s": 32, "V 3d": 3, "Sn 5p": 1, "the rest": 1}, "shares_of_the_lowest_empty_state_percent": {"V 3d": 85, "Cl 3p": 11, "Sn 5p": 2, "the rest": 2}}, "structure": {"cell": {"a": 6.17, "b": 7.706, "c": 6.62, "beta": 93.14}, "sites": [["Na", "1a", 0, 0, 0], ["Sn", "2l", 0.5, 0.2636, 0.5], ["V", "1b", 0, 0.5, 0], ["Cl", "2m", 0.273, 0, 0.645], ["Cl", "2n", 0.1858, 0.5, 0.7005], ["Cl", "4o", 0.2383, 0.2729, 0.1355]], "relaxed_in": "r²SCAN+U+rVV10 (U = 1 eV on V)", "starting_structure": "a calculated one from the Alexandria database"}, "ground_state": {"method": "r²SCAN+U+rVV10", "program": "our DFT code", "energy_above_hull_meV_per_atom": 62, "magnetic_order": "antiferromagnetic"}, "notes_on_the_results": {"notes": ["Part of Sn 5p lies far down, among the s bands, which pull its lower mark down to −15.1 eV, and can pull its centre too, which comes out at −5.30 eV, so neither is given as a value.", "The remaining notes are on the crystal's structure and ground state.", "The electrons with a U may settle in several states, and this is the lowest that a search found in this cell."]}, "run_times": {"this_property": ["Our DFT code, r²SCAN+U+rVV10 single point with density of states (24 atoms, 36 k-points, 324-point k-mesh for the density of states, spin-polarised): 4.5 min on 16 vCPUs (Intel Xeon)."]}}